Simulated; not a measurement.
{"series": "Wet etching by Cl₂, as an oxidant, with 3 further water molecules: M(OH)₂(H₂O)–AsH₂", "what_changes": "the element M", "about": "These values are gathered from the members' own records, and the series may have further members that aren't given here. A pair of members is compared in the methods that have both. The methods disagree on it if two put it in opposite orders, each by more than any stated margin, and it's otherwise too close to tell if one is within that margin. Signs are counted likewise. A percentage is null where the mean size is within the margin. Agreement between methods doesn't show that they're right.", "quantities": [{"quantity": "the free-energy barrier at 25 °C, in kJ/mol, as the largest rise from the separate reactants, their complex or an intermediate", "methods_and_checks": ["Each cluster is a free molecule, whose name gives the bond that breaks after a dash, or as atoms 1 and 2 of its SMILES, and one step's rate isn't a film's etch rate. The functionals' values are def2-TZVPD single points by PySCF 2.15.1, in SMD water unless another continuum is named, on B3LYP-D4's structures, which a learned potential proposed, and with B3LYP-D4's vibrations. Any CCSD(T) is Psi4 1.11's DLPNO, with MP2's correction to the basis limit and ωB97M-V's solvation. The separate reactants are the cluster alone, and the etchant with its waters, each at 1 mol/L but for water, which is pure. Every method's barrier is along the path whose top is the lowest found by ωB97M-V, though it may start from a minimum beside that path, and every method's highest free energy is on that same path, which needn't be the lowest by the other methods. These calculations missed their check against measurements. ωB97M-V's barriers are 13 kJ/mol (17%) off on average for molecules in water, and order 49 of 53 clearly different pairs rightly, but its differences are about as far off as the measured ones are large. Against films' etch rates it's 27 kJ/mol (30%) off for Si, Ge and their compounds, and 44 (54%) too low for metals' oxides. It orders only 24 of 35 clear pairs of films rightly, and wrongly makes nitride faster than silica in dilute HF, and Ge slower than Si in H₂O₂.", "A metal starts with at most four neighbours here, fewer than it has in many solids, and so may react far more easily than its film. Its levels include its uptake of water, which is taken to be fast, so they aren't like for like with a nonmetal's. It can take up only the case's own few waters, which it shares with any second metal, so it may still have too few.", "The products' complex is the lowest oxidised form that was found, which may lie further steps beyond the last saddle."], "members": [{"member": "Ga(OH)₂(H₂O)–AsH₂", "note": "Oxidation in several steps. Its record lists a doubt.", "ωB97M-V": 9.3, "PBE0-D3(BJ)": 12.5, "r²SCAN-D4": 20.3, "LC-ωPBE-D3(BJ)": 9.4, "ωB97M-V in C-PCM": 10.9}, {"member": "In(OH)₂(H₂O)–AsH₂", "note": "Oxidation in several steps. Its record lists a doubt.", "PBE0-D3(BJ)": 5.6, "r²SCAN-D4": 1.9, "LC-ωPBE-D3(BJ)": 7.6, "ωB97M-V in C-PCM": 7.8}]}, {"quantity": "the path's highest free energy above the separate reactants at 25 °C, in kJ/mol", "methods_and_checks": ["Each cluster is a free molecule, whose name gives the bond that breaks after a dash, or as atoms 1 and 2 of its SMILES, and one step's rate isn't a film's etch rate. The functionals' values are def2-TZVPD single points by PySCF 2.15.1, in SMD water unless another continuum is named, on B3LYP-D4's structures, which a learned potential proposed, and with B3LYP-D4's vibrations. Any CCSD(T) is Psi4 1.11's DLPNO, with MP2's correction to the basis limit and ωB97M-V's solvation. The separate reactants are the cluster alone, and the etchant with its waters, each at 1 mol/L but for water, which is pure. Every method's barrier is along the path whose top is the lowest found by ωB97M-V, though it may start from a minimum beside that path, and every method's highest free energy is on that same path, which needn't be the lowest by the other methods. These calculations missed their check against measurements. ωB97M-V's barriers are 13 kJ/mol (17%) off on average for molecules in water, and order 49 of 53 clearly different pairs rightly, but its differences are about as far off as the measured ones are large. Against films' etch rates it's 27 kJ/mol (30%) off for Si, Ge and their compounds, and 44 (54%) too low for metals' oxides. It orders only 24 of 35 clear pairs of films rightly, and wrongly makes nitride faster than silica in dilute HF, and Ge slower than Si in H₂O₂.", "A metal starts with at most four neighbours here, fewer than it has in many solids, and so may react far more easily than its film. Its levels include its uptake of water, which is taken to be fast, so they aren't like for like with a nonmetal's. It can take up only the case's own few waters, which it shares with any second metal, so it may still have too few.", "The products' complex is the lowest oxidised form that was found, which may lie further steps beyond the last saddle."], "members": [{"member": "Ga(OH)₂(H₂O)–AsH₂", "ωB97M-V": 9.3, "PBE0-D3(BJ)": 4.6, "r²SCAN-D4": 13.5, "LC-ωPBE-D3(BJ)": 9.4, "ωB97M-V in C-PCM": -0.5}, {"member": "In(OH)₂(H₂O)–AsH₂", "ωB97M-V": 3.6, "PBE0-D3(BJ)": -3.2, "r²SCAN-D4": 0.5, "LC-ωPBE-D3(BJ)": -0.4, "ωB97M-V in C-PCM": -8.1}], "agreement": {"margin": 4.0, "all methods": {"on_each_member's_sign": {"agree": 0, "disagree": 0, "too_close_to_tell": 2}, "on_each_pair's_order": {"agree": 1, "disagree": 0}}, "PBE0-D3(BJ) against ωB97M-V": {"on_each_member's_sign": {"agree": 1, "disagree": 0, "too_close_to_tell": 1}, "on_each_pair's_order": {"agree": 1, "disagree": 0}, "mean_difference": -5.75, "mean_absolute_difference_as_percent_of_the_mean_size": 89.1, "mean_absolute_difference_in_changes_between_members_as_percent_of_their_mean_size": 36.8}, "r²SCAN-D4 against ωB97M-V": {"on_each_member's_sign": {"agree": 1, "disagree": 0, "too_close_to_tell": 1}, "on_each_pair's_order": {"agree": 1, "disagree": 0}, "mean_difference": 0.55, "mean_absolute_difference_as_percent_of_the_mean_size": 56.6, "mean_absolute_difference_in_changes_between_members_as_percent_of_their_mean_size": 128.1}, "LC-ωPBE-D3(BJ) against ωB97M-V": {"on_each_member's_sign": {"agree": 1, "disagree": 0, "too_close_to_tell": 1}, "on_each_pair's_order": {"agree": 1, "disagree": 0}, "mean_difference": -1.95, "mean_absolute_difference_as_percent_of_the_mean_size": 31.8, "mean_absolute_difference_in_changes_between_members_as_percent_of_their_mean_size": 71.9}, "ωB97M-V in C-PCM against ωB97M-V": {"on_each_member's_sign": {"agree": 0, "disagree": 0, "too_close_to_tell": 2}, "on_each_pair's_order": {"agree": 1, "disagree": 0}, "mean_difference": -10.8, "mean_absolute_difference_as_percent_of_the_mean_size": 166.7, "mean_absolute_difference_in_changes_between_members_as_percent_of_their_mean_size": 33.3}}}, {"quantity": "the free energy of the whole reaction with the neutral reagent, between separate molecules with no explicit water at 25 °C, in kJ/mol", "methods_and_checks": ["Each cluster is a free molecule, whose name gives the bond that breaks after a dash, or as atoms 1 and 2 of its SMILES, and one step's rate isn't a film's etch rate. The functionals' values are def2-TZVPD single points by PySCF 2.15.1, in SMD water unless another continuum is named, on B3LYP-D4's structures, which a learned potential proposed, and with B3LYP-D4's vibrations. Any CCSD(T) is Psi4 1.11's DLPNO, with MP2's correction to the basis limit and ωB97M-V's solvation. The separate reactants are the cluster alone, and the etchant with its waters, each at 1 mol/L but for water, which is pure.", "Against eight measured equilibria, ωB97M-V's net reactions are 28 kJ/mol (109%) too favourable for the four in which HF replaces a borate's OH, and 6 (47%) off on average for the rest."], "members": [{"member": "Ga(OH)₂(H₂O)–AsH₂", "ωB97M-V": -279.2, "PBE0-D3(BJ)": -272.1, "r²SCAN-D4": -277.8, "LC-ωPBE-D3(BJ)": -280.0, "CCSD(T)": -276.3, "ωB97M-V in C-PCM": -268.5}, {"member": "In(OH)₂(H₂O)–AsH₂", "ωB97M-V": -260.8, "PBE0-D3(BJ)": -252.6, "r²SCAN-D4": -257.9, "LC-ωPBE-D3(BJ)": -265.0, "CCSD(T)": -259.7, "ωB97M-V in C-PCM": -249.9}], "agreement": {"margin": 4.0, "all methods": {"on_each_member's_sign": {"agree": 2, "disagree": 0}, "on_each_pair's_order": {"agree": 1, "disagree": 0}}, "PBE0-D3(BJ) against ωB97M-V": {"on_each_member's_sign": {"agree": 2, "disagree": 0}, "on_each_pair's_order": {"agree": 1, "disagree": 0}, "mean_difference": 7.65, "mean_absolute_difference_as_percent_of_the_mean_size": 2.8, "mean_absolute_difference_in_changes_between_members_as_percent_of_their_mean_size": 6.0}, "r²SCAN-D4 against ωB97M-V": {"on_each_member's_sign": {"agree": 2, "disagree": 0}, "on_each_pair's_order": {"agree": 1, "disagree": 0}, "mean_difference": 2.15, "mean_absolute_difference_as_percent_of_the_mean_size": 0.8, "mean_absolute_difference_in_changes_between_members_as_percent_of_their_mean_size": 8.2}, "LC-ωPBE-D3(BJ) against ωB97M-V": {"on_each_member's_sign": {"agree": 2, "disagree": 0}, "on_each_pair's_order": {"agree": 1, "disagree": 0}, "mean_difference": -2.5, "mean_absolute_difference_as_percent_of_the_mean_size": 0.9, "mean_absolute_difference_in_changes_between_members_as_percent_of_their_mean_size": 18.5}, "CCSD(T) against ωB97M-V": {"on_each_member's_sign": {"agree": 2, "disagree": 0}, "on_each_pair's_order": {"agree": 1, "disagree": 0}, "mean_difference": 2.0, "mean_absolute_difference_as_percent_of_the_mean_size": 0.7, "mean_absolute_difference_in_changes_between_members_as_percent_of_their_mean_size": 9.8}, "ωB97M-V in C-PCM against ωB97M-V": {"on_each_member's_sign": {"agree": 2, "disagree": 0}, "on_each_pair's_order": {"agree": 1, "disagree": 0}, "mean_difference": 10.8, "mean_absolute_difference_as_percent_of_the_mean_size": 4.0, "mean_absolute_difference_in_changes_between_members_as_percent_of_their_mean_size": 1.1}}}]}